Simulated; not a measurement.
{"material": "amorphous Si₉₂Y₈ oxide", "family": "silicate glasses and oxynitrides", "design": {"base": "Si", "second": "Y", "second_percent": 8, "third": null, "third_percent": 0, "fourth": null, "fourth_percent": 0, "nitrogen": 0}, "nominal_atomic_percent": {"O": 66.22, "Si": 31.08, "Y": 2.7}, "method": "One cell of this glass, which learned potentials quenched from the melt and DFT then relaxed. One cell's values scatter about the glass's. Springs kept the hot anions from pairing. So fast a quench leaves more disorder than a real glass has, and the composition may really crystallise or unmix. VASP then calculated the cells in r²SCAN+rVV10 at one k-point, without spin. A cell counts as relaxed if no force is over 0.15 eV/Å. A learned potential proposes how the ions follow a strain or a field, and directions in which it slides are pinned. That can leave one cell's modulus a fifth too high. The moduli are Voigt's averages, an upper bound. Neighbours are counted within 1.32 times the cation's usual distance to its three nearest anions, and their means are over the cations. The mean bond length averages each kind of bond's median. The formation energy is from the elements' crystals and molecules, whose runs had their own cutoff and k-meshes, with no correction. The electrons' responses are plain r²SCAN's. The spectrum is of independent electrons on a finer mesh, with the empty bands raised by HSE06's shift. Tauc's line is fitted where α is 30,000 to 200,000 per cm, and no gap is given where it ends well below the cells' lowest transitions. The index is at 633 nm, from ε∞ in a finite field, with that spectrum's dispersion.", "check_against_measurements": {"summary": "Against measurements on dense films and bulk glasses of oxides and oxynitrides, this method's mean error, and its root-mean-square error in a change, were: density 1% low and 5% (45 cases); Young's modulus 18% low and 21% (29 cases); index 1% high and 3% (34 cases); dielectric constant κ 3% low and 37% (76 cases); Tauc gap 13% low and 23% (31 cases, and 1 with no value). Over amorphous materials of all sorts, they were 1% high and 2% for 50 bond lengths, and 1% high and 13% for 53 coordination numbers. No formation energy or thermal conductivity was compared.", "properties": {"density": {"bar": "met", "least_change_taken_as_resolved": "12%"}, "Young's modulus": {"bar": "missed, with an error in a change of 21% (23% among films), against a bar of 11% and 64% for predicting no change", "least_change_taken_as_resolved": "26%"}, "refractive index": {"bar": "missed, with an error in a change of 4.1% among films, against a bar of 3.5% and 19% for predicting no change", "least_change_taken_as_resolved": "7%"}, "dielectric constant κ": {"bar": "missed, with an error in a change of 37% (45% among films), against a bar of 15% and 90% for predicting no change", "least_change_taken_as_resolved": "57%"}, "Tauc gap": {"bar": "missed, with an error in a change of 23%, against a bar of 9% and 39% for predicting no change", "least_change_taken_as_resolved": "26%"}, "mean bond length": {"bar": "missed, with an error in a change of 2.7% among films, against a bar of 2% and 22% for predicting no change", "least_change_taken_as_resolved": "4%"}, "mean coordination number": {"bar": "missed, with an error in a change of 13% (15% among films), against a bar of 10% and 69% for predicting no change", "least_change_taken_as_resolved": "17%"}}}, "atoms_in_the_cell": {"O": 66, "Si": 30, "Y": 4}, "density_g_per_cm3": 2.419, "youngs_modulus_gpa": 52.189, "mean_coordination": 4.206, "mean_bond_length_angstrom": 1.726, "formation_energy_ev_per_atom": -3.032, "bulk_modulus_gpa": 24.548, "shear_modulus_gpa": 22.777, "failures": [], "structure_from_the_learned_potential": {"cubic_cell_side_angstrom": 11.616, "positions_angstrom": {"O": [[9.11, 6.126, 1.658], [3.522, 9.285, 5.544], [1.977, 10.889, 7.126], [0.632, 0.264, 9.165], [7.39, 2.584, 8.344], [1.937, 5.408, 1.679], [11.347, 3.051, 4.88], [7.267, 10.953, 1.858], [2.924, 3.777, 6.019], [6.705, 6.958, 2.181], [8.73, 6.819, 4.038], [1.859, 7.627, 3.142], [0.875, 8.038, 11.335], [6.918, 1.848, 1.125], [7.612, 4.245, 3.834], [1.259, 1.322, 0.036], [8.667, 8.713, 2.222], [11.415, 10.307, 4.569], [0.072, 1.239, 6.776], [3.061, 8.494, 7.933], [1.933, 9.654, 1.543], [4.99, 0.772, 2.367], [1.042, 5.68, 6.821], [10.667, 4.883, 10.79], [11.187, 3.723, 7.423], [5.793, 6.362, 11.316], [4.844, 3.808, 4.165], [9.182, 3.244, 1.463], [2.247, 2.78, 3.704], [7.901, 7.267, 6.424], [9.214, 2.63, 6.401], [10.123, 5.7, 5.873], [6.609, 3.235, 6.016], [4.099, 1.499, 4.949], [0.125, 10.535, 11.396], [9.686, 0.707, 4.724], [5.938, 8.309, 4.829], [4.186, 6.377, 9.078], [6.054, 5.734, 5.397], [7.52, 0.741, 6.274], [5.205, 10.827, 4.407], [3.551, 5.104, 11.156], [7.917, 3.095, 10.785], [3.322, 7.493, 0.938], [8.08, 10.391, 4.289], [1.082, 8.642, 6.164], [0.004, 3.391, 2.38], [9.897, 10.996, 2.502], [9.428, 7.087, 10.551], [11.354, 6.112, 2.813], [3.454, 6.316, 6.478], [1.887, 5.426, 4.39], [10.139, 8.348, 5.741], [6.846, 4.463, 1.118], [2.818, 11.524, 3.197], [5.813, 4.339, 9.638], [8.394, 4.969, 9.118], [11.045, 10.394, 7.2], [10.609, 6.112, 8.412], [2.677, 10.369, 10.97], [10.457, 1.254, 10.845], [0.285, 0.975, 3.33], [4.139, 8.931, 2.98], [5.518, 7.613, 7.277], [7.27, 1.196, 3.698], [4.597, 5.478, 1.893]], "Si": [[6.633, 0.787, 2.264], [2.33, 5.304, 5.94], [8.267, 7.173, 2.505], [4.025, 7.202, 7.718], [11.304, 9.419, 5.919], [8.088, 0.331, 4.817], [11.134, 5.311, 7.145], [6.039, 5.831, 1.235], [4.709, 9.286, 4.459], [1.415, 9.518, 11.51], [6.323, 4.253, 4.772], [10.831, 2.545, 6.375], [0.643, 2.546, 3.576], [10.766, 11.543, 3.77], [2.428, 9.369, 6.717], [0.192, 0.411, 10.737], [2.836, 8.445, 2.168], [7.346, 3.776, 9.448], [7.667, 2.308, 6.78], [3.538, 3.003, 4.713], [9.699, 5.759, 9.727], [4.197, 0.346, 3.815], [0.537, 11.528, 7.615], [8.466, 10.233, 2.686], [9.234, 7.054, 5.564], [3.324, 5.859, 0.968], [1.308, 6.108, 3.053], [4.873, 5.528, 10.249], [6.346, 7.204, 5.961], [7.735, 3.184, 0.762]], "Y": [[9.684, 4.563, 3.237], [11.054, 2.981, 0.253], [10.887, 6.811, 0.455], [2.841, 0.124, 1.045]]}}, "structure_relaxed_by_dft": {"cubic_cell_side_angstrom": 11.566, "positions_angstrom": {"O": [[9.037, 6.031, 1.646], [3.532, 9.243, 5.515], [1.982, 10.857, 7.085], [0.582, 0.263, 9.113], [7.415, 2.565, 8.332], [1.849, 5.442, 1.65], [11.316, 3.058, 4.838], [7.224, 10.847, 1.852], [2.913, 3.761, 6.003], [6.646, 6.895, 2.213], [8.674, 6.772, 4.025], [1.847, 7.636, 3.132], [0.85, 7.993, 11.281], [6.942, 1.766, 1.073], [7.595, 4.218, 3.858], [1.187, 1.316, 0.032], [8.654, 8.626, 2.182], [11.44, 10.252, 4.502], [0.097, 1.246, 6.716], [3.067, 8.486, 7.928], [1.899, 9.639, 1.518], [4.987, 0.797, 2.36], [1.043, 5.664, 6.788], [10.597, 4.889, 10.738], [11.135, 3.71, 7.403], [5.773, 6.29, 11.308], [4.835, 3.799, 4.149], [9.128, 3.21, 1.524], [2.258, 2.785, 3.663], [7.895, 7.259, 6.42], [9.178, 2.631, 6.329], [10.075, 5.658, 5.844], [6.559, 3.185, 6.018], [4.076, 1.484, 4.937], [0.055, 10.479, 11.329], [9.685, 0.672, 4.696], [5.93, 8.255, 4.799], [4.182, 6.357, 9.065], [6.04, 5.697, 5.434], [7.523, 0.708, 6.26], [5.206, 10.785, 4.375], [3.521, 5.062, 11.119], [7.932, 3.178, 10.778], [3.291, 7.488, 0.905], [8.078, 10.304, 4.268], [1.106, 8.589, 6.139], [0.025, 3.414, 2.34], [9.874, 10.919, 2.458], [9.383, 7.1, 10.524], [11.266, 6.129, 2.893], [3.458, 6.306, 6.47], [1.924, 5.424, 4.361], [10.129, 8.304, 5.652], [6.716, 4.358, 1.213], [2.811, 11.471, 3.153], [5.784, 4.294, 9.598], [8.344, 4.996, 9.049], [10.997, 10.35, 7.125], [10.567, 6.129, 8.372], [2.611, 10.349, 10.884], [10.34, 1.259, 10.771], [0.294, 0.987, 3.261], [4.142, 8.897, 2.942], [5.517, 7.61, 7.273], [7.28, 1.164, 3.672], [4.5, 5.469, 1.925]], "Si": [[6.624, 0.748, 2.244], [2.34, 5.295, 5.919], [8.216, 7.099, 2.493], [4.025, 7.193, 7.711], [11.289, 9.372, 5.856], [8.087, 0.296, 4.799], [11.089, 5.299, 7.12], [5.965, 5.763, 1.287], [4.712, 9.242, 4.425], [1.364, 9.486, 11.445], [6.303, 4.225, 4.786], [10.796, 2.546, 6.33], [0.658, 2.553, 3.526], [10.756, 11.476, 3.715], [2.441, 9.335, 6.691], [0.122, 0.406, 10.677], [2.819, 8.443, 2.144], [7.336, 3.777, 9.412], [7.649, 2.279, 6.761], [3.532, 2.995, 4.694], [9.644, 5.781, 9.68], [4.185, 0.348, 3.785], [0.532, 11.483, 7.561], [8.448, 10.145, 2.659], [9.205, 7.023, 5.532], [3.258, 5.855, 0.958], [1.279, 6.122, 3.063], [4.852, 5.483, 10.222], [6.339, 7.18, 5.959], [7.693, 3.161, 0.801]], "Y": [[9.664, 4.523, 3.281], [10.94, 2.979, 0.238], [10.817, 6.795, 0.487], [2.804, 0.159, 0.997]]}}, "run_times": ["melt and quench on the learned potential PET-MAD-S 1.6 (with VASP's single points, to correct its pressure), 6 runs (98 to 101 atoms): 3,933 to 9,292 s each on 4 vCPUs (AMD EPYC, Intel Xeon).", "r²SCAN+rVV10 relaxation in VASP, 6 runs (98 to 101 atoms): 235 to 758 s each on 16 vCPUs (AMD EPYC, Intel Xeon).", "r²SCAN response to a field in VASP, 4 runs (98 to 101 atoms): 746 to 1,738 s each on 16 vCPUs (AMD EPYC, Intel Xeon).", "r²SCAN response to a field in VASP (again, by damped steps, as the Born charges had missed their sum rule), 3 runs (98 to 100 atoms): 1,736 to 2,509 s each on 16 vCPUs (AMD EPYC, Intel Xeon).", "r²SCAN+rVV10 force constants in VASP, 4 runs (98 to 101 atoms): 559 to 653 s each on 16 vCPUs (AMD EPYC, Intel Xeon).", "r²SCAN+rVV10 elastic constants in VASP, 6 runs (98 to 101 atoms): 814 to 1,884 s each on 16 vCPUs (AMD EPYC, Intel Xeon).", "HSE06 levels in VASP, 4 runs (98 to 101 atoms): 147 to 246 s each on 16 vCPUs (AMD EPYC).", "r²SCAN optical spectrum in VASP, 4 runs (98 to 101 atoms): 620 to 735 s each on 16 vCPUs (AMD EPYC)."]}